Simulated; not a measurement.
{"formula": "ScSnTaO6", "space_group": "P4_2nm", "property": "relaxed structure and formation energy", "method": {"name": "r²SCAN", "program": "dft", "known_error": "On oxides and halides in our tests, it missed measured formation enthalpies by 0.07 eV per atom and volumes by 1% on average. Its competing phases and elements may have used any of our builds. Put on one zero, their energies agreed within 0.13 meV per atom in nine of ten, but about one magnetic run in fifty ended in another state."}, "notes": ["A learned potential took the relaxation's first steps, and DFT finished it. No distortion of lower symmetry was looked for, except any that an order of spins or orbitals brings, so the crystal may be unstable against one.", "The values with spin–orbit coupling rest on a further run, with no atom moved. All the others leave it out.", "The hull is built from a list of measured and predicted phases of these elements, in the same method. Most of those were relaxed by a learned potential and then loosely by DFT, which in a few left the potential's cell as it was.", "In our tests the cohesive energies of 22 transition metals missed by 0.4 eV per atom on average, and a compound carries its elements' errors in proportion.", "A label such as O1 counts that element's sites, in the structure's order.", "Our list of phases has no other structure of this formula, so none was compared.", "In a wide-gap oxide of Ti, V, Nb, Ta, Mo or W, the gap in r²SCAN is typically 0 to 15% below the measured edge of absorption, by our tests."], "values": {"formation_energy_eV_per_atom": -2.908, "energy_above_hull_meV_per_atom": 36, "cohesive_energy_eV_per_atom": 6.5, "band_gap_eV": 3.12, "gap_is_direct": true, "least_direct_gap_eV": 3.12, "density_g_per_cm3": 6.8, "volume_Å3_per_atom": 11.95, "magnetic_order": "none", "formation_energy_with_spin_orbit_eV_per_atom": -2.903, "band_gap_with_spin_orbit_eV": 3.12, "least_direct_gap_with_spin_orbit_eV": 3.12, "dimensions_of_bonding": 3, "is_polar": true, "nearest_neighbours_Å": {"Ta–O": 1.97, "Sn–O": 2.06, "Sc–O": 2.09}, "neighbours": {"Sc": "6 O (2 at 2.09, 2 at 2.11 and 2 at 2.13 Å) [ScO₆ octahedron, angles 76 to 101°]", "Sn": "6 O (4 at 2.06 and 2 at 2.07 Å) [SnO₆ octahedron, angles 76 to 100°]", "Ta": "6 O (2 at 1.97, 2 at 2.00 and 2 at 2.01 Å) [TaO₆ octahedron, angles 79 to 99°]", "O1": "1 Ta at 2.01 Å, 1 Sn at 2.07 Å and 1 Sc at 2.09 Å", "O2": "1 Ta at 1.97 Å, 1 Sn at 2.06 Å and 1 Sc at 2.13 Å", "O3": "1 Ta at 2.00 Å, 1 Sn at 2.06 Å and 1 Sc at 2.11 Å"}, "shortest_distances_of_other_pairs_Å": {"Sc–Sn": 3.14, "Sc–Ta": 3.14, "Sn–Ta": 3.18}, "lowest_mixture_of_other_formulas": [{"formula": "ScTaO4", "space_group": "P2/c", "share_of_atoms": 0.667, "formation_energy_eV_per_atom": -3.481, "structure_is_from": "the Materials Project"}, {"formula": "SnO2", "space_group": "P4_2/mnm", "share_of_atoms": 0.333, "formation_energy_eV_per_atom": -1.869, "structure_is_from": "the Materials Project"}], "energy_above_that_mixture_meV_per_atom": 36}, "structure": {"cell": {"a": 4.769, "c": 9.457}, "sites": [["Sc", "2a", 0, 0, 0], ["Sn", "2a", 0, 0, 0.3318], ["Ta", "2a", 0, 0, 0.6678], ["O", "4c", 0.1896, 0.1896, 0.5038], ["O", "4c", 0.1945, 0.1945, 0.8228], ["O", "4c", 0.2036, 0.2036, 0.1693]], "relaxed_in": "r²SCAN", "before_relaxation": {"source": "a calculated one from the Alexandria database", "space_group": "P4_2nm", "cell": {"a": 4.825, "c": 9.541}, "sites": [["Sc", "2a", 0, 0, 0], ["Sn", "2a", 0, 0, 0.3316], ["Ta", "2a", 0, 0, 0.6678], ["O", "4c", 0.1899, 0.1899, 0.5042], ["O", "4c", 0.1934, 0.1934, 0.8223], ["O", "4c", 0.2036, 0.2036, 0.1681]]}}, "notes_on_the_results": {"notes": ["Through its 6 O, Sc shares edges with 1 Sn and 1 Ta, and corners with 4 Sn and 4 Ta. Through its 6 O, Sn shares edges with 1 Sc and 1 Ta, and corners with 4 Sc and 4 Ta. Through its 6 O, Ta shares edges with 1 Sc and 1 Sn, and corners with 4 Sc and 4 Sn.", "The formation energy is relative to hcp Sc (ferromagnetic in r²SCAN, unlike the real metal; the moments lower that metal by about 40 meV per Sc atom), grey Sn, bcc Ta and O₂ molecules.", "No moments survive from a start with parallel spins.", "The band gap is direct, at Γ."]}, "run_times": {"relaxation_and_ground_state": ["The learned potential PET-MAD, first guess at the structure, which DFT may not use (18 atoms): 13 s on 4 vCPUs (Intel Xeon).", "r²SCAN single point, 3 runs (18 atoms): from 7 s (36 k-points) to 21 s (192 k-points) on 4 vCPUs (AMD EPYC), summing to 47 s.", "r²SCAN relaxation (18 atoms, 75 k-points, 5 steps): 17 s on 4 vCPUs (AMD EPYC).", "r²SCAN single point with band energies, 2 runs (18 atoms, 75 k-points): 14 s (bands at 3 k-points) and 15 s (bands at 45 k-points) on 4 vCPUs (AMD EPYC).", "r²SCAN+SOC single point with band energies (18 atoms, 36 k-points, bands at 10 k-points): 15 s on 16 vCPUs (AMD EPYC).", "Together these used 11 vCPU-minutes."]}}